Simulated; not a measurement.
{"formula": "Er3B5O12", "space_group": "Pmna", "property": "band gap", "method": {"name": "HSE06, without phonons or spin–orbit coupling", "program": "our DFT code"}, "notes": ["HSE06's band edges were sought on its k-mesh, at points where the ground state's bands lie at or near their edges, and where its own levels pointed to a narrower gap. So a place that symmetry doesn't fix is usually taken from those bands, and is only rough.", "Real 4f levels can lie within the gap, and absorb light below it.", "Coordinates of k are in the reciprocal axes of the conventional cell.", "The remaining notes are on the crystal's structure and ground state.", "The measured crystal that matches it was made under high pressure, and may be only metastable at normal pressure.", "Er is calculated as trivalent, with its 4f electrons held in the core, so their moment and levels are left out. Its PAW file is pslibrary's, regenerated with an added f projector that was set by agreement with VASP."], "values": {"band_gap_eV": 7.11, "gap_type": "indirect", "valence_top_at": "near k = (0, 0.38, 0)", "conduction_bottom_at": "Γ", "least_direct_gap_eV": 7.19, "least_direct_gap_at": "Γ"}, "structure": {"cell": {"a": 12.783, "b": 4.592, "c": 12.456}, "sites": [["Er", "4e", 0.1324, 0, 0], ["Er", "8i", 0.1354, -0.0008, 0.3067], ["B", "4f", 0.3384, 0.5, 0], ["B", "4h", 0, 0.4565, 0.6256], ["B", "4h", 0, 0.4619, 0.8498], ["B", "8i", 0.2019, 0.469, 0.1511], ["O", "4g", 0.25, 0.3428, 0.25], ["O", "4h", 0, 0.242, 0.929], ["O", "4h", 0, 0.2417, 0.3611], ["O", "4h", 0, 0.3047, 0.7379], ["O", "8i", 0.0958, 0.335, 0.5738], ["O", "8i", 0.095, 0.3412, 0.1456], ["O", "8i", 0.2042, 0.2217, 0.8484], ["O", "8i", 0.2332, 0.3105, 0.4353]], "relaxed_in": "r²SCAN", "starting_structure": "a measured one from the Crystallography Open Database"}, "ground_state": {"method": "r²SCAN", "program": "our DFT code", "energy_above_hull_meV_per_atom": 10, "band_gap_eV": 5.92, "magnetic_order_without_4f_moments": "none"}, "notes_on_the_results": {"on_the_method": {"known_error": "In our tests on 19 crystals other than halides to which it gave over 6 eV, HSE06 missed the measured gap, mostly an edge of absorption, by 0.65 eV on average, and was usually too narrow."}}, "run_times": {"this_property": ["Our DFT code, HSE06 single point with band energies (80 atoms, 8 k-points, bands at 5 k-points): 7.7 min on 32 vCPUs (AMD EPYC)."]}}